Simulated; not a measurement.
{"formula": "InPO4", "space_group": "I4_1/amd", "property": "lattice thermal conductivity", "of": {"temperature_K": 300}, "method": {"name": "the phonons' Boltzmann equation with three-phonon, four-phonon and isotope scattering, and wave-like tunnelling between branches, on forces from r²SCAN", "program": "The DFT code, phono3py 4.13 and FourPhonon 1.3, with our own scripts for the force constants", "known_error": "In our test of r²SCAN near 300 K on 44 crystals that are bonded in three dimensions, it lay typically 13% above single crystals' measured values and 50% above polycrystals', and one in ten was off by a factor of 2."}, "notes": ["The crystal is taken as perfectly ordered, and any mixing of its elements on one kind of site, as in a solid solution, would usually lower the conductivity, and greatly if their masses differ widely.", "The conductivity is a mean over directions, for the perfect lattice as it is at 0 K, whether or not that survives to this temperature.", "The force constants were fitted to the forces in 76 randomly displaced supercells, with Born charges found by perturbation theory with r²SCAN.", "The strongest bonds set the cubic forces' share, which says little of a loosely held atom.", "The carriers' medians are weighted by the heat that each mode carries, and that of the free path needn't be the product of the other two. These medians follow whichever modes still carry the heat, so more scattering can raise them.", "Branches are counted from the lowest at each wavevector.", "The phonons' mesh has 686 wavevectors, and a listed mode's share of the heat is that of all its equivalent wavevectors together. The modes nearest Γ also stand for the longer waves that the mesh misses, so their shares, and those of the lowest frequencies, depend on the mesh.", "Tunnelling between branches is in the conductivity, and is left out of the shares of the heat and of the medians.", "Wavevectors q are in the reciprocal axes of the conventional cell.", "The remaining notes are on the crystal's structure and ground state.", "The gap in r²SCAN is typically 20 to 30% too narrow, by our tests."], "values": {"conductivity_W_per_m_K": 7.8, "conductivity_by_axis_W_per_m_K": {"a": 7.0, "b": 7.0, "c": 9.4}, "isotopically_pure_conductivity_W_per_m_K": 7.8, "conductivity_in_100_nm_grains_W_per_m_K": 5.9, "conductivity_by_axis_within_one_100_nm_grain_W_per_m_K": {"a": 5.4, "b": 5.4, "c": 7.0}, "frequency_below_which_heat_is_carried_in_100_nm_grains_cm-1": {"50%": 106, "90%": 273}, "percent_of_heat_by_the_lowest_three_branches_in_100_nm_grains": 63, "lattice_thermal_diffusivity_mm2_per_s": 3.1, "isochoric_heat_capacity_MJ_per_m3_K": 2.52, "heat_carriers": {"median_free_path_nm": 22, "median_speed_km_per_s": 3.4, "median_lifetime_ps": 5.1, "percent_of_heat_capacity_that_carries_half_the_heat": 1.8}, "frequency_below_which_heat_is_carried_cm-1": {"50%": 91, "90%": 209}, "percent_of_heat_by_frequency_cm-1": {"0 to 50": 18, "50 to 100": 40, "100 to 150": 19, "150 to 200": 12, "200 to 250": 3, "250 to 300": 2, "300 to 350": 1, "over 350": 5}, "percent_of_heat_by_branch": {"1": 29, "2": 19, "3": 24, "4": 3, "5": 3, "6": 5, "7 to 36": 19}, "modes_that_carry_the_most_heat": [{"branch": 3, "at": "q = (1/7, 0, 1/7)", "equivalent_wavevectors": 8, "frequency_cm-1": 83, "speed_km_per_s": 7.7, "lifetime_ps": 10, "percent_of_heat": 4.8}, {"branch": 1, "at": "q = (1/7, 0, 0)", "equivalent_wavevectors": 4, "frequency_cm-1": 15, "speed_km_per_s": 2.1, "lifetime_ps": 220, "percent_of_heat": 4.1}, {"branch": 3, "at": "q = (0, 0, 1/7)", "equivalent_wavevectors": 2, "frequency_cm-1": 71, "speed_km_per_s": 8.5, "lifetime_ps": 19, "percent_of_heat": 3.4}, {"branch": 3, "at": "q = (1/7, 1/7, 1/7)", "equivalent_wavevectors": 8, "frequency_cm-1": 92, "speed_km_per_s": 7.2, "lifetime_ps": 8.8, "percent_of_heat": 3.2}, {"branch": 3, "at": "q = (1/7, 0, 0)", "equivalent_wavevectors": 4, "frequency_cm-1": 50, "speed_km_per_s": 6.9, "lifetime_ps": 12, "percent_of_heat": 2.5}, {"branch": 1, "at": "q = (1/7, 0, 1/7)", "equivalent_wavevectors": 8, "frequency_cm-1": 34, "speed_km_per_s": 3.5, "lifetime_ps": 21, "percent_of_heat": 2.0}, {"branch": 2, "at": "q = (1/7, 0, 0)", "equivalent_wavevectors": 4, "frequency_cm-1": 27, "speed_km_per_s": 3.8, "lifetime_ps": 29, "percent_of_heat": 1.8}, {"branch": 3, "at": "q = (2/7, 1/7, 1/7)", "equivalent_wavevectors": 16, "frequency_cm-1": 116, "speed_km_per_s": 5.9, "lifetime_ps": 4.4, "percent_of_heat": 1.8}], "heat_capacity_weighted_anharmonic_linewidth_percent_of_frequency": 1.8, "cubic_forces_at_classical_thermal_displacements_percent_of_harmonic": 12, "four_phonon_percent_of_heat_carrying_phonons_scattering": 7, "tunnelling_percent_of_conductivity": 6}, "structure": {"origin_choice": 2, "cell": {"a": 6.688, "c": 5.903}, "sites": [["In", "4a", 0, 0.75, 0.125], ["P", "4b", 0, 0.25, 0.375], ["O", "16h", 0, 0.072, 0.2087]], "relaxed_in": "r²SCAN", "starting_structure": "a calculated one from the Open Quantum Materials Database"}, "ground_state": {"method": "r²SCAN", "program": "dft", "energy_above_hull_meV_per_atom": 38, "magnetic_order": "none"}, "notes_on_the_results": {"notes": ["The conductivity would be 8% higher without four-phonon scattering, and 2% higher in the relaxation-time approximation.", "Our own correction for the longest sound waves, which phono3py's mesh samples poorly, gives 11% of the conductivity.", "The grains' walls are taken to scatter every phonon. The conductivity in grains includes 0.45 W/(m K) of tunnelling, which was calculated again with the walls' scattering added to the modes' widths. The values by axis within one grain include tunnelling.", "Tunnelling isn't calculated again for the mean values without four-phonon scattering and with one isotope of each element, but is held at 0.45 W/(m K).", "By the fitted force constants, the lowest optical mode at Γ is 109 cm⁻¹, moving the atoms mostly perpendicular to c, with 100% of its kinetic energy on O; and the lowest mode of the waves that double the cell, at the zone-boundary point q = (0, 0, 1), is 76 cm⁻¹, moving the atoms mostly perpendicular to c, with 72% of its kinetic energy on In and 19% on O. A mode can be low because its atoms are heavy, so these shares needn't show which atom is held most loosely.", "A separate calculation of its harmonic spectrum, by frozen waves, found no imaginary mode at its own wavevectors.", "The remaining notes are on the crystal's structure and ground state.", "The crystal lies 38 meV per atom above another structure of this formula, a measured one (COD 2310636) in space group Cmcm."]}, "run_times": {"this_property": ["Drawing of randomly displaced supercells: 1 s on 4 vCPUs (AMD EPYC).", "r²SCAN single point, 40 runs: from 4 s to 18 s (both of those: 60 atoms, 9 k-points) on 16 vCPUs, summing to 5.5 min.", "r²SCAN single point, 40 runs: from 18 s (36 atoms, 9 k-points) to 29 s (60 atoms, 6 k-points) on 4 vCPUs (Intel Xeon), summing to 16 min.", "r²SCAN DFPT permittivity and Born charges with their ground state (12 atoms, 4×4×4 k-mesh, further k-points of its own for the field's response): 29 s on 4 vCPUs (Intel Xeon).", "phono3py and FourPhonon, phonon Boltzmann transport with three-phonon scattering and randomly sampled four-phonon processes, after a fit of force constants to given forces (12 atoms, 686 three-phonon q-points): 2.0 min on 16 vCPUs (AMD EPYC).", "Together these used 3.1 vCPU-hours."]}}